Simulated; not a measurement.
{"material": "amorphous SiO₂/largely crystalline HfO₂ with an oxide layer of 50% Pb and 50% Sr", "family": "dipole layers between amorphous silica and largely crystalline hafnia", "design": {"dopant": "Sr", "codopant": "Pb", "share": 50}, "added_cations_1e14_per_cm2": {"Pb": 3.63, "Sr": 3.63}, "method": "Learned potentials made this structure. NEP89 quenched the two films, and PET-MAD relaxed them, and then, with every mass set to 25 u, melted the middle of the stack at 5000 K, held it at 3200 K for 4.5 ps, cooled it to 1400 K in 9 ps and then to 100 K, and relaxed it. r²SCAN at 500 eV (PAW, Γ point, dipole correction) then relaxed it for up to 12 steps, towards 0.12 eV/Å. Atoms tagged 0 stayed where the potentials put them, and those tagged 2 moved as one body. The undoped stacks' and crystalline oxides' values were calculated beforehand in the DFT code, with the same PAW files. A threshold shift is the vacuum step of a blank, which is the same stack with a layer of HfO₂, less this stack's.", "check_against_measurements": "This method missed its check: for six elements, differences between mean shifts were 0.32 V off, where 0.25 was allowed and predicting no change gives 0.44. That supports a large change's direction, and not its size. The other quantities are unchecked. No measured shift was compared for Pb. Measured with Sr alone, in other stacks: the most negative of five caps of unknown dose (Kirsch et al., Applied Physics Letters, 2008), whose shifts were 0.25 to 0.6 V in size (Sivasubramani et al., VLSI Symposium 2007).", "limits": "There is no silicon channel, gate metal or fixed charge, and the layer was put at the interface by hand. The potentials have no explicit long-range electrostatics. PET-MAD's energies favour large dipoles more than r²SCAN's do, so it probably exaggerates differences between layers. The slab's free faces can set its gap. The melt's height is fixed by an assumed volume for each oxide, which the added thickness mostly repeats.", "note": "This is one small glass. Its step scatters from glass to glass by 0.6 to 1.2 V, depending on the layer, so only the mean of many is a prediction. A state's shares are as the DFT code divides it among the atoms, and another division would give other shares.", "zero_of_the_shifts": "The blank only adds HfO₂ to HfO₂, which should shift nothing, yet its vacuum step lies 0.26 ± 0.05 V from that of the stack with no layer, for an unknown cause. So the zero of these shifts is unsure by about that much, and those from the blank were mostly more negative than the measured ones.", "threshold_shift_of_all_cells_V": {"mean": -1.064, "standard_error": 0.081, "cells": 126, "mean_from_the_stack_with_no_layer": -0.791}, "r2SCAN": {"vacuum_step_hafnia_less_silica_eV": -1.34, "slab_gap_eV": 3.794, "highest_filled_state_shares": {"Si": 0.02, "O": 0.8, "Hf": 0.02, "Pb": 0.15, "Sr": 0.01}, "lowest_empty_state_shares": {"Si": 0.02, "O": 0.42, "Hf": 0.07, "Pb": 0.48, "Sr": 0.02}, "threshold_shift_V": -0.455, "largest_force_left_eV_per_angstrom": 0.106, "dopants": {"Pb": {"effective_coordination_number": 3.2, "oxygen_bond_angstrom": 2.351, "share_of_its_oxygens_on_Si": 0.42, "share_of_its_oxygens_on_Hf": 0.75}, "Sr": {"effective_coordination_number": 5.17, "oxygen_bond_angstrom": 2.529, "share_of_its_oxygens_on_Si": 0.3, "share_of_its_oxygens_on_Hf": 0.87}}, "Si_O_Si_bridges": 43, "oxygens_on_one_Si": 10, "O_O_bonds": 0}, "structure_from_the_learned_potentials": {"cell_angstrom": [10.5, 10.5, 29.0], "elements": "Si O O Si O O Si O O O O O O O O O O O Si Si O Si O O O O Si Si O O Si O O Si Si O Si O Si Si O O O O Si Si O O O O O O O Si Si O O O Si Si Si O O Si O O O Si O O O Si O O O O Hf O O O O Hf O O O O Hf O O O O O O Hf O Hf O O Hf O O O O Hf Hf Hf Hf Hf O Hf Hf Hf Hf O Hf Hf Hf O Hf O O O O Hf O Hf O O O O O O O O O O Hf O O Hf O Hf O O O Pb O O O O Pb Sr Sr Pb Pb Sr O Sr O O", "tags": "0010011010001101100100001001101110110010011110000110110111001001011101011112112111121122221212222122122211212111212211221112211122121222112221121111111111111111", "positions_angstrom": [[9.808, 4.388, 6.021], [6.827, 3.411, 7.815], [9.09, 6.465, 12.119], [0.954, 9.727, 6.468], [6.502, 7.398, 5.472], [6.381, 4.698, 10.151], [3.024, 4.514, 9.206], [2.878, 5.903, 8.377], [8.519, 7.539, 9.804], [0.759, 0.532, 5.483], [5.803, 4.938, 6.024], [9.678, 7.114, 7.476], [5.05, 6.147, 12.595], [4.265, 0.514, 11.34], [9.866, 4.404, 7.636], [2.888, 8.299, 9.151], [9.487, 1.294, 11.948], [4.779, 7.23, 7.309], [6.358, 0.833, 6.456], [8.657, 0.144, 11.124], [8.28, 4.0, 5.627], [10.03, 7.358, 5.913], [0.396, 3.266, 5.528], [7.738, 0.859, 7.355], [5.871, 2.2, 10.11], [0.888, 8.255, 5.787], [6.811, 3.658, 6.218], [9.723, 6.874, 10.682], [2.061, 9.752, 11.175], [4.859, 0.7, 7.172], [0.02, 4.188, 9.125], [2.925, 7.368, 11.674], [5.643, 1.812, 12.927], [3.263, 0.778, 7.607], [5.872, 3.549, 9.167], [3.333, 4.901, 10.788], [3.914, 7.117, 8.653], [10.159, 9.804, 7.49], [5.161, 0.68, 14.074], [6.037, 6.415, 6.668], [4.265, 3.652, 8.634], [0.395, 3.131, 12.991], [7.04, 0.276, 11.293], [1.599, 3.816, 9.005], [4.109, 6.25, 11.298], [0.844, 1.93, 6.333], [7.196, 6.24, 7.826], [6.655, 10.052, 5.475], [10.175, 5.834, 5.346], [1.689, 1.74, 11.278], [10.197, 5.548, 9.898], [2.39, 1.992, 6.896], [0.583, 7.755, 10.615], [2.769, 0.661, 10.737], [7.415, 8.677, 5.87], [9.164, 9.269, 11.727], [10.073, 3.102, 10.289], [3.029, 0.903, 9.182], [9.21, 0.554, 8.002], [8.287, 7.394, 8.244], [0.186, 2.317, 11.59], [6.299, 2.237, 5.612], [8.869, 8.301, 5.225], [2.086, 8.255, 10.554], [10.222, 1.77, 7.533], [1.494, 2.016, 15.409], [5.359, 1.304, 15.601], [5.738, 1.227, 11.383], [7.6, 8.695, 7.512], [9.047, 0.372, 9.572], [2.43, 9.941, 7.136], [0.679, 3.21, 14.59], [1.516, 1.031, 17.933], [3.391, 7.934, 19.029], [7.99, 5.135, 17.662], [6.298, 9.065, 23.764], [3.218, 0.973, 16.289], [0.539, 8.798, 18.413], [2.8, 9.068, 23.765], [9.206, 2.541, 18.663], [3.046, 6.666, 15.264], [2.794, 4.744, 16.406], [7.768, 10.119, 18.305], [4.544, 6.662, 21.761], [3.69, 2.814, 17.097], [9.804, 3.264, 15.502], [4.542, 2.664, 23.337], [9.796, 6.626, 23.722], [1.046, 9.387, 21.952], [2.796, 3.813, 23.775], [1.678, 6.383, 17.468], [6.294, 1.372, 23.708], [6.713, 2.68, 19.132], [2.796, 0.002, 22.232], [1.038, 1.416, 21.752], [6.298, 0.003, 22.235], [4.542, 1.412, 21.752], [4.466, 4.505, 15.187], [9.797, 0.006, 22.238], [9.798, 9.07, 23.77], [9.83, 5.163, 19.987], [4.547, 9.385, 21.946], [8.046, 1.416, 21.756], [4.548, 7.918, 23.342], [1.071, 10.322, 19.437], [7.921, 1.067, 19.543], [1.044, 2.664, 23.342], [8.015, 4.286, 19.312], [6.291, 3.813, 23.765], [1.158, 5.384, 19.121], [5.132, 6.299, 14.675], [10.471, 2.17, 17.13], [8.049, 7.919, 23.343], [1.225, 3.879, 17.875], [6.294, 5.253, 22.241], [2.795, 5.254, 22.248], [4.686, 6.36, 19.504], [4.32, 10.203, 17.596], [1.047, 7.92, 23.347], [9.794, 1.374, 23.713], [5.118, 7.82, 16.055], [2.96, 10.489, 20.13], [5.935, 7.947, 19.276], [9.796, 5.256, 22.249], [8.05, 6.664, 21.76], [10.453, 9.155, 16.441], [9.75, 0.171, 20.143], [6.118, 0.216, 20.185], [8.047, 4.138, 21.955], [8.05, 9.387, 21.95], [2.912, 5.155, 20.073], [2.796, 6.625, 23.718], [10.485, 8.465, 14.557], [2.792, 1.371, 23.703], [1.045, 4.14, 21.96], [6.299, 6.623, 23.713], [3.274, 7.83, 16.924], [6.996, 5.708, 14.645], [4.542, 4.136, 21.95], [8.044, 2.667, 23.342], [9.794, 3.815, 23.774], [4.668, 9.538, 19.424], [2.164, 9.366, 16.173], [1.042, 6.667, 21.764], [9.713, 0.462, 16.435], [6.029, 3.386, 16.359], [3.534, 0.424, 14.28], [4.243, 5.684, 17.693], [1.427, 4.59, 14.929], [8.841, 8.028, 16.748], [7.349, 4.748, 12.159], [2.2, 8.803, 13.752], [6.726, 9.584, 16.251], [8.356, 8.04, 19.056], [8.434, 8.321, 13.47], [9.184, 5.786, 15.723], [6.249, 5.169, 20.085], [4.332, 2.73, 19.684], [4.832, 6.885, 9.975], [6.022, 9.855, 13.937]]}, "structure_after_r2SCAN": {"cell_angstrom": [10.5, 10.5, 29.0], "elements": "Si O O Si O O Si O O O O O O O O O O O Si Si O Si O O O O Si Si O O Si O O Si Si O Si O Si Si O O O O Si Si O O O O O O O Si Si O O O Si Si Si O O Si O O O Si O O O Si O O O O Hf O O O O Hf O O O O Hf O O O O O O Hf O Hf O O Hf O O O O Hf Hf Hf Hf Hf O Hf Hf Hf Hf O Hf Hf Hf O Hf O O O O Hf O Hf O O O O O O O O O O Hf O O Hf O Hf O O O Pb O O O O Pb Sr Sr Pb Pb Sr O Sr O O", "tags": "0010011010001101100100001001101110110010011110000110110111001001011101011112112111121122221212222122122211212111212211221112211122121222112221121111111111111111", "positions_angstrom": [[9.808, 4.388, 6.021], [6.827, 3.411, 7.815], [9.147, 6.509, 12.132], [0.954, 9.727, 6.468], [6.502, 7.398, 5.472], [6.354, 4.653, 10.19], [3.025, 4.512, 9.2], [2.878, 5.903, 8.377], [8.509, 7.515, 9.806], [0.759, 0.532, 5.483], [5.803, 4.938, 6.024], [9.678, 7.114, 7.476], [5.052, 6.188, 12.551], [4.297, 0.481, 11.306], [9.866, 4.404, 7.636], [2.91, 8.32, 9.119], [9.538, 1.304, 11.961], [4.779, 7.23, 7.309], [6.358, 0.833, 6.456], [8.704, 0.17, 11.117], [8.28, 4.0, 5.627], [10.03, 7.358, 5.913], [0.396, 3.266, 5.528], [7.738, 0.859, 7.355], [5.877, 2.137, 10.016], [0.888, 8.255, 5.787], [6.811, 3.658, 6.218], [9.74, 6.876, 10.667], [2.066, 9.754, 11.137], [4.859, 0.7, 7.172], [0.022, 4.181, 9.115], [2.907, 7.362, 11.615], [5.666, 1.865, 12.835], [3.263, 0.778, 7.607], [5.87, 3.536, 9.162], [3.331, 4.891, 10.782], [3.914, 7.117, 8.653], [10.159, 9.804, 7.49], [5.148, 0.729, 13.961], [6.037, 6.415, 6.668], [4.265, 3.652, 8.634], [0.431, 3.241, 12.884], [7.092, 0.294, 11.287], [1.6, 3.82, 8.992], [4.101, 6.247, 11.272], [0.844, 1.93, 6.333], [7.196, 6.24, 7.826], [6.655, 10.052, 5.475], [10.175, 5.834, 5.346], [1.725, 1.744, 11.276], [10.181, 5.52, 9.919], [2.39, 1.992, 6.896], [0.587, 7.76, 10.507], [2.793, 0.66, 10.727], [7.415, 8.677, 5.87], [9.231, 9.282, 11.664], [10.079, 3.062, 10.24], [3.034, 0.916, 9.176], [9.21, 0.554, 8.002], [8.287, 7.394, 8.244], [0.22, 2.332, 11.551], [6.299, 2.237, 5.612], [8.869, 8.301, 5.225], [2.084, 8.263, 10.502], [10.222, 1.77, 7.533], [1.616, 2.23, 15.301], [5.404, 1.341, 15.482], [5.767, 1.216, 11.322], [7.6, 8.695, 7.512], [9.074, 0.405, 9.57], [2.43, 9.941, 7.136], [0.744, 3.368, 14.469], [1.619, 1.132, 17.783], [3.505, 8.02, 18.91], [8.086, 5.246, 17.5], [6.422, 9.157, 23.575], [3.272, 1.063, 16.182], [0.647, 8.884, 18.264], [2.924, 9.16, 23.577], [9.312, 2.647, 18.498], [3.135, 6.769, 15.144], [2.85, 4.831, 16.262], [7.902, 10.243, 18.111], [4.669, 6.754, 21.573], [3.792, 2.896, 16.992], [9.871, 3.375, 15.38], [4.667, 2.757, 23.149], [9.92, 6.718, 23.534], [1.171, 9.479, 21.764], [2.921, 3.905, 23.586], [1.767, 6.491, 17.328], [6.418, 1.464, 23.52], [6.806, 2.771, 18.916], [2.921, 0.094, 22.044], [1.163, 1.509, 21.564], [6.423, 0.095, 22.047], [4.667, 1.504, 21.563], [4.534, 4.576, 15.068], [9.922, 0.099, 22.05], [9.922, 9.162, 23.582], [9.939, 5.247, 19.817], [4.672, 9.477, 21.758], [8.171, 1.508, 21.568], [4.672, 8.011, 23.154], [1.186, 10.406, 19.283], [8.036, 1.174, 19.361], [1.168, 2.757, 23.154], [8.127, 4.378, 19.131], [6.416, 3.905, 23.577], [1.265, 5.499, 18.98], [5.213, 6.373, 14.592], [10.57, 2.276, 16.982], [8.174, 8.011, 23.154], [1.322, 3.992, 17.728], [6.419, 5.345, 22.053], [2.92, 5.346, 22.059], [4.805, 6.443, 19.324], [4.39, 10.254, 17.443], [1.172, 8.013, 23.159], [9.919, 1.466, 23.524], [5.212, 7.882, 15.979], [3.077, 10.586, 19.955], [6.049, 8.035, 19.08], [9.921, 5.348, 22.06], [8.174, 6.757, 21.572], [10.53, 9.233, 16.302], [9.864, 0.268, 19.958], [6.249, 0.29, 19.998], [8.172, 4.231, 21.767], [8.175, 9.48, 21.761], [3.032, 5.242, 19.904], [2.921, 6.718, 23.53], [10.573, 8.474, 14.447], [2.917, 1.463, 23.515], [1.17, 4.232, 21.772], [6.424, 6.715, 23.524], [3.358, 7.934, 16.806], [7.087, 5.793, 14.458], [4.666, 4.228, 21.762], [8.169, 2.759, 23.154], [9.918, 3.908, 23.586], [4.781, 9.627, 19.271], [2.23, 9.456, 16.04], [1.167, 6.76, 21.576], [9.862, 0.565, 16.245], [6.091, 3.42, 16.238], [3.517, 0.551, 14.167], [4.314, 5.762, 17.534], [1.443, 4.779, 14.788], [8.903, 8.127, 16.606], [7.416, 4.73, 12.173], [2.302, 8.84, 13.657], [6.779, 9.659, 16.106], [8.448, 8.145, 18.911], [8.495, 8.363, 13.414], [9.294, 5.888, 15.57], [6.364, 5.254, 19.902], [4.436, 2.847, 19.506], [4.839, 6.873, 9.958], [5.922, 9.855, 13.802]]}, "run_times": ["melt and quench of 2 cells with the learned potential PET-MAD, 64 runs (160 atoms): 3,573 to 6,079 s each on 4 vCPUs (AMD EPYC, Intel Xeon).", "r²SCAN relaxation, 128 runs (160 atoms): 104 to 586 s each on 16 vCPUs (AMD EPYC, Intel Xeon).", "HSE06 single point, 4 runs (160 atoms): 405 to 635 s each on 16 vCPUs (AMD EPYC)."]}